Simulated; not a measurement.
{"formula": "Ba2CaPd3O6", "space_group": "Fmmm", "property": "point defect", "of": {"defect": "Co on Pd's site", "site": ["Pd", "8g", 0.3257, 0, 0]}, "method": {"name": "HSE06 supercell at one k-point, with the atoms held where r²SCAN left them after a search in PBEsol, and corrected for its size", "program": "VASP 6.6.1, with our DFT code for the band gap and the permittivities, and pydefect 0.10.1 for the correction", "known_error": "Twelve levels of V to Ni in five semiconductors, none an oxide or halide, lay 0.2 eV too near the valence band on average and up to 0.75."}, "notes": ["VASP then ran HSE06 on four of the defect's structures and on the perfect cell, with the atoms held. Those are the states that were stable in r²SCAN or might become so, with any other spin that lay lowest in PBEsol but that neither of the two could hold, and the hybrid hasn't tested any other charge. The valence-band top is the perfect cell's highest level, moved by r²SCAN's step from its k-point to the true top, and the gap of 3.1 eV is HSE06's by our DFT code.", "Where Co has a partly filled d or f shell, its levels are less sure, since its structures and spins come from semilocal functionals, and a hybrid too can misplace such a shell.", "Only the nearest neighbours are listed, so longer bonds may be left out.", "The remaining notes are on the crystal's structure and ground state.", "In our tests on compounds of Rh, Ir, Pd, Pt or Au with oxygen or a halogen, the gap in r²SCAN was typically 30 to 50% narrower than HSE06's, which may itself be too wide."], "caution": "Some of these results are doubtful; see the notes after them.", "values": {"host_band_gap_eV": 3.06, "stable_charges": [1, 0, -1], "transition_levels": [{"charges": "+1/0", "above_valence_band_eV": 1.18, "below_conduction_band_eV": 1.88}, {"charges": "0/-1", "above_valence_band_eV": 2.99, "below_conduction_band_eV": 0.07}]}, "structure": {"cell": {"a": 8.768, "b": 11.472, "c": 15.015}, "sites": [["Ba", "8f", 0.25, 0.25, 0.25], ["Ba", "8h", 0, 0.2319, 0], ["Ca", "8i", 0, 0, 0.3291], ["Pd", "8g", 0.3257, 0, 0], ["Pd", "16n", 0.1584, 0, 0.1516], ["O", "16m", 0, 0.1175, 0.1947], ["O", "32p", 0.1875, 0.1171, 0.3986]], "relaxed_in": "r²SCAN", "starting_structure": "a measured one from the Crystallography Open Database"}, "ground_state": {"method": "r²SCAN", "program": "our DFT code", "energy_above_hull_meV_per_atom": 0, "magnetic_order": "none"}, "notes_on_the_results": {"notes": ["Charges from +3 to −1 were calculated, in a supercell of 96 atoms whose images lie 11.5 Å apart. There, at one mean-value k-point, away from Γ, VASP relaxed 26 defect structures with PBEsol, and then, with r²SCAN, the best at each charge that the defect held. A relaxation stops, often at its first step in the second functional, once it is predicted to gain under 4 meV more in the first or 8 meV in the second, and that gain is counted. One that runs out of steps may have up to 50 meV left. The size correction (after Kumagai and Oba) uses a static permittivity of 12 to 67 by axis. Of two sites it is on the one that is lowest at a charge of +1, by 0.13 eV in PBEsol. Its other charges were started only there, and on another site its levels may differ.", "As the Fermi level rises through the gap, the defect's charge goes from +1 to 0, then −1. (+1/0) lies 1.18 eV above the valence-band top and 1.88 eV below the conduction-band bottom. (0/−1) lies 2.99 eV above the valence-band top and 0.07 eV below the conduction-band bottom.", "Counting from the valence-band top, the study from r²SCAN's energies, in the same gap, has (+1/0) at 1.40 eV; (0/−1) at 2.57 eV.", "At a charge of +1, with two unpaired electrons and 92% of the atoms' spin on one Co, it has 4 O at 1.86 Å, where Pd had 4 O at 2.03 Å. At a charge of 0, with one unpaired electron and 94% of the atoms' spin on one Co, it has 4 O at 1.89 Å, where Pd had 4 O at 2.03 Å. At a charge of −1, it has 4 O at 1.91 Å, where Pd had 4 O at 2.03 Å.", "In HSE06 some of the charge is in a band at a charge of +3, so that state is left out.", "At a charge of −1, HSE06 leaves a force of 0.8 eV/Å, net of any in the perfect cell, on an atom, so that state might gain up to some tenths of an eV by relaxing.", "In r²SCAN another spin lay about as low at a charge of 0. The hybrid may not have been run with that spin, so such a charge may be more stable than it seems here.", "The level (0/−1) lies so near the conduction-band bottom that the charge −1 may not be stable. In the study in r²SCAN, the last electron at a charge of −1 is bound hardly more deeply, if at all, than one that traps itself in the perfect crystal, which gains 0.82 eV with its self-interaction avoided. So it may belong or pass to the host, and that charge may not be stable. In such a compound of Pd, HSE06's gap may be too wide as well as too narrow, and the levels' depths err with it."]}, "run_times": {"this_property": ["Our DFT code, r²SCAN single point (24 atoms, 32 k-points): 20 s on 4 vCPUs (Intel Xeon).", "Our DFT code, HSE06 single point with band energies (24 atoms, 32 k-points, bands at 5 k-points): 2.7 min on 16 vCPUs (AMD EPYC).", "Our DFT code, r²SCAN single point with band energies (24 atoms, 63 k-points, bands at 4 k-points): 27 s on 4 vCPUs (Intel Xeon).", "Our DFT code, r²SCAN DFPT Γ-point phonons, permittivity and Born charges with their ground state (24 atoms, 45 k-points, further k-points of its own for the field's response): 1.9 min on 16 vCPUs (AMD EPYC).", "Our DFT code, r²SCAN DFPT Γ-point phonons with their ground state (24 atoms, 189 k-points): 3.7 min on 16 vCPUs (AMD EPYC).", "pydefect, finite-size charge corrections, 29 runs: 2 to 5 s each on 4 vCPUs, summing to 70 s.", "Its runs, timed or not, include those on the perfect crystal, and the semilocal search for the defect's structures."]}}